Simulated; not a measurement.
{"formula": "Ca(NH3)2(BH4)2", "space_group": "Pbcn", "property": "band gap", "method": {"name": "HSE06, without phonons or spin–orbit coupling, but for the values that name the coupling", "program": "dft"}, "values": {"band_gap_eV": 7.17, "gap_type": "direct", "valence_top_at": "Γ", "conduction_bottom_at": "Γ", "least_direct_gap_eV": 7.17, "band_gap_with_spin_orbit_eV": 7.17}, "structure": {"cell": {"a": 6.371, "b": 8.074, "c": 12.039}, "sites": [["Ca", "4c", 0, 0.2483, 0.25], ["B", "8d", 0.2309, 0.4714, 0.6583], ["N", "8d", 0.2571, 0.2553, 0.9133], ["H", "8d", 0.0953, 0.4534, 0.1083], ["H", "8d", 0.1136, 0.2933, 0.886], ["H", "8d", 0.1022, 0.0193, 0.1085], ["H", "8d", 0.177, 0.3263, 0.6658], ["H", "8d", 0.2335, 0.1434, 0.9498], ["H", "8d", 0.2054, 0.1674, 0.4771], ["H", "8d", 0.2425, 0.0254, 0.7523]], "relaxed_in": "r²SCAN+rVV10", "starting_structure": "a calculated one from the Materials Project"}, "ground_state": {"method": "r²SCAN+rVV10", "program": "dft", "energy_above_hull_meV_per_atom": 0, "band_gap_eV": 6.15, "magnetic_order": "none"}, "notes_on_the_results": {"notes": ["Spin–orbit coupling doesn't change the gap in r²SCAN on this structure, and so is taken not to change HSE06's."], "on_the_method": {"known_error": "In our tests on 19 crystals other than halides to which it gave over 6 eV, HSE06 missed the measured gap, mostly an edge of absorption, by 0.65 eV on average, and was usually too narrow."}}, "run_times": {"this_property": ["HSE06 single point with band energies (76 atoms, 12 k-points, bands at 6 k-points): 30 s on 16 vCPUs (AMD EPYC).", "r²SCAN single point, 2 runs (76 atoms): 8 s (18 k-points) and 14 s (72 k-points) on 16 vCPUs (AMD EPYC).", "r²SCAN single point with band energies, 2 runs (76 atoms, 18 k-points): 8 s (bands at 4 k-points) and 22 s (bands at 54 k-points) on 16 vCPUs (AMD EPYC).", "r²SCAN+SOC single point with band energies (76 atoms, 18 k-points, with a search for the band edges over many further k-points): 27 s on 16 vCPUs (AMD EPYC).", "Together these used 29 vCPU-minutes.", "Of these, the runs added for a study of the band edges with spin–orbit coupling (methods run: r²SCAN, r²SCAN+SOC) used 21 vCPU-minutes.", "A calculation may also rest on runs that weren't added for it."]}}